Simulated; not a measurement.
{"formula": "FeIn2TeSe3", "space_group": "P1", "property": "infrared spectrum", "method": {"name": "r²SCAN+rVV10, from the harmonic vibrations at Γ and the Born charges, with those charges from Berry phases, and with the electronic permittivity in PBEsol+U (U = 3.5 eV on Fe)", "program": "dft", "known_error": "In our tests of r²SCAN on 200 measured infrared and Raman lines of 41 crystals, half of the frequencies were within 1.6% and nine in ten within 7%, soft ones worst, but no intensity was compared with a measurement; none of those tests was on a magnet."}, "notes": ["By symmetry, the optical modes are 18A, seen in both Raman and infrared spectra.", "Only a few kinds of bond are examined in naming a mode's motion, so it may also stretch others.", "The lines are at their harmonic, transverse frequencies. Stability away from Γ wasn't calculated. Intensities are areas, averaged over directions and for a mole of the formula as it's written. A relative one has the largest as 100. Only the main shares of the kinetic energy are given.", "The values leave out spin–orbit coupling.", "The remaining notes are on the crystal's structure and ground state.", "Without a U, the gap in r²SCAN+rVV10 of a compound with moments on an open d shell can be several times too narrow.", "r²SCAN+rVV10 can choose the wrong magnetic order, or give one to a crystal that really has none."], "caution": "Some of these results are doubtful; see the notes after them.", "values": {"infrared_active_lines": 18, "strongest_line_cm-1": 218, "its_intensity_km_per_mol": 175, "total_intensity_km_per_mol": 1089, "highest_polar_longitudinal_frequency_cm-1": 240, "lines": [{"frequency_cm-1": 61, "symmetry": "A", "relative_intensity": 1, "raman_active": true, "kinetic_energy": "In 40%, Se 27%, Te 27%"}, {"frequency_cm-1": 64, "symmetry": "A", "relative_intensity": 0, "raman_active": true, "kinetic_energy": "In 50%, Se 30%, Te 17%"}, {"frequency_cm-1": 66, "symmetry": "A", "relative_intensity": 4, "raman_active": true, "kinetic_energy": "In 38%, Se 32%, Fe 19%"}, {"frequency_cm-1": 70, "symmetry": "A", "relative_intensity": 0, "raman_active": true, "kinetic_energy": "Te 32%, Se 27%, In 25%"}, {"frequency_cm-1": 81, "symmetry": "A", "relative_intensity": 8, "raman_active": true, "kinetic_energy": "Se 59%, In 21%, Fe 19%"}, {"frequency_cm-1": 86, "symmetry": "A", "relative_intensity": 22, "raman_active": true, "kinetic_energy": "In 47%, Se 43%"}, {"frequency_cm-1": 121, "symmetry": "A", "relative_intensity": 0, "raman_active": true, "kinetic_energy": "Se 78%, Te 20%"}, {"frequency_cm-1": 155, "symmetry": "A", "relative_intensity": 4, "raman_active": true, "kinetic_energy": "Se 51%, Te 38%"}, {"frequency_cm-1": 163, "symmetry": "A", "relative_intensity": 16, "raman_active": true, "kinetic_energy": "Te 53%, Se 25%, In 22%"}, {"frequency_cm-1": 180, "symmetry": "A", "relative_intensity": 36, "raman_active": true, "kinetic_energy": "Se 43%, In 37%"}, {"frequency_cm-1": 187, "symmetry": "A", "relative_intensity": 71, "raman_active": true, "kinetic_energy": "Se 52%, In 36%", "motion": "stretches In–Se"}, {"frequency_cm-1": 190, "symmetry": "A", "relative_intensity": 63, "raman_active": true, "kinetic_energy": "Se 45%, In 42%", "motion": "stretches In–Se"}, {"frequency_cm-1": 197, "symmetry": "A", "relative_intensity": 30, "raman_active": true, "kinetic_energy": "Se 42%, In 30%, Fe 22%", "motion": "stretches In–Se"}, {"frequency_cm-1": 200, "symmetry": "A", "relative_intensity": 74, "raman_active": true, "kinetic_energy": "Se 56%, In 42%", "motion": "stretches In–Se"}, {"frequency_cm-1": 202, "symmetry": "A", "relative_intensity": 51, "raman_active": true, "kinetic_energy": "Se 50%, In 24%, Fe 19%", "motion": "stretches In–Se"}, {"frequency_cm-1": 207, "symmetry": "A", "relative_intensity": 66, "raman_active": true, "kinetic_energy": "Se 52%, In 31%, Fe 15%", "motion": "stretches In–Se"}, {"frequency_cm-1": 218, "symmetry": "A", "relative_intensity": 100, "raman_active": true, "kinetic_energy": "Fe 59%, Se 40%", "motion": "stretches Fe–Se"}, {"frequency_cm-1": 227, "symmetry": "A", "relative_intensity": 75, "raman_active": true, "kinetic_energy": "Fe 62%, Se 37%", "motion": "stretches Fe–Se"}]}, "structure": {"cell": {"a": 5.847, "b": 5.906, "c": 7.069, "alpha": 113.87, "beta": 113.42, "gamma": 90.78}, "sites": [["Fe", "1a", 0, 0, 0], ["In", "1a", 0.5098, 0.477, 0.9864], ["In", "1a", 0.7405, 0.2202, 0.4761], ["Te", "1a", 0.1338, 0.6439, 0.7159], ["Se", "1a", 0.3543, 0.3721, 0.2472], ["Se", "1a", 0.6225, 0.0757, 0.7346], ["Se", "1a", 0.9102, 0.8516, 0.2459]], "relaxed_in": "r²SCAN+rVV10", "starting_structure": "a calculated one from the Open Quantum Materials Database"}, "ground_state": {"method": "r²SCAN+rVV10", "program": "dft", "energy_above_hull_meV_per_atom": 36, "magnetic_order": "antiferromagnetic"}, "notes_on_the_results": {"notes": ["HSE06 gave no electronic permittivity. The response to a field didn't converge with the k-points of our usual mesh, and no finer one was run. So PBEsol stood in for HSE06, with a U of 3.5 eV on Fe. In our tests PBEsol+U's value was 8 to 34% above HSE06's in seven magnets, and 81% in one with a narrow gap, so it doesn't compare well with another crystal's in HSE06.", "The Born charges, as means over directions and each element's atoms, are 1.66 for Fe, 2.77 for In, −1.36 for Te and −1.95 for Se. A line's dipole needn't follow from the mean Born charges, since their principal values run from 1.15 to 2.04 for Fe, from 2.30 to 3.36 for In, from −1.89 to −0.55 for Te and from −2.65 to −0.94 for Se."]}, "run_times": {"this_property": ["r²SCAN+rVV10 finite-difference Γ-point phonons with their ground state (14 atoms, 72 k-points, spin-polarised): 25 min on 16 vCPUs (Intel Xeon).", "r²SCAN+rVV10 single point with Berry-phase polarisation, 43 runs (14 atoms, 168 k-points, spin-polarised): 58 s to 3.1 min each on 16 vCPUs, summing to 90 min.", "HSE06 single point (14 atoms, 24 k-points, spin-polarised): 2.8 min on 16 vCPUs (Intel Xeon).", "HSE06 DFPT permittivity and Born charges with their ground state (14 atoms, 24 k-points, spin-polarised): 2.2 h on 32 vCPUs (Intel Xeon).", "PBEsol+U single point, 4 runs (14 atoms, spin-polarised): from 15 s (18 k-points, light settings) to 43 s (32 k-points) on 4 vCPUs, summing to 96 s.", "PBEsol+U single point (14 atoms, 120 k-points, spin-polarised): 47 s on 16 vCPUs (Intel Xeon).", "PBEsol+U search for the lowest filling of the orbitals, 2 runs (14 atoms, 8 k-points, spin-polarised, light settings): 24 to 27 s each on 4 vCPUs.", "PBEsol+U single point with band energies, 2 runs (14 atoms, 120 k-points, spin-polarised): 90 s (bands at 15 k-points) and 1.8 min (bands at 113 k-points) on 16 vCPUs (Intel Xeon).", "PBEsol+U DFPT permittivity and Born charges with their ground state (14 atoms, 72 k-points, 576-point k-mesh for the field's response in a reduced basis, spin-polarised): 17 min on 32 vCPUs (Intel Xeon).", "Together these used 113 vCPU-hours."]}}